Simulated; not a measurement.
{"formula": "CaVF4", "space_group": "C2/c", "property": "lattice thermal conductivity", "of": {"temperature_K": 300}, "method": {"name": "the phonons' Boltzmann equation with three-phonon, four-phonon and isotope scattering but none by spins, and wave-like tunnelling between branches, on forces from r²SCAN+U", "program": "The DFT code, phono3py 4.13 and FourPhonon 1.3, with our own scripts for the force constants", "known_error": "In our test of r²SCAN near 300 K on 7 crystals with such strongly damped phonons, it was typically a factor of 1.4 from the measured value, and mostly too low. None of those was a metal or a magnet, or held hydrogen."}, "notes": ["The crystal is taken as perfectly ordered, and any mixing of its elements on one kind of site, as in a solid solution, would usually lower the conductivity, and greatly if their masses differ widely.", "The conductivity is a mean over directions, for the perfect lattice as it is at 0 K, whether or not that survives to this temperature.", "The force constants were fitted to the forces in 118 randomly displaced supercells, with Born charges found by perturbation theory with PBEsol+U, on the crystal as relaxed in that, with a U of 2.4 eV on V.", "The forces are those of the ferromagnetic state that was calculated, at 0 K. Heat that the spins carry is left out, and so is their scattering of phonons. That scattering would lower the lattice's part, above all where the spins are disordered. In our test at 300 K, MnF₂, MnO and MnTe, and NiO and Fe₂O₃ with a U, came out at 0.7 to 1.4 times their measured conductivities, but Cr₂O₃ at 3.4 times.", "The strongest bonds set the cubic forces' share, which says little of a loosely held atom.", "The carriers' medians are weighted by the heat that each mode carries, and that of the free path needn't be the product of the other two. These medians follow whichever modes still carry the heat, so more scattering can raise them.", "Branches are counted from the lowest at each wavevector.", "The phonons' mesh has 810 wavevectors, and a listed mode's share of the heat is that of all its equivalent wavevectors together. The modes nearest Γ also stand for the longer waves that the mesh misses, so their shares, and those of the lowest frequencies, depend on the mesh.", "Tunnelling between branches is in the conductivity, and is left out of the shares of the heat and of the medians.", "An element's sites are numbered in the order in which the structure lists them.", "The heat capacity and the diffusivity too are the vibrations' alone.", "Wavevectors q are in the reciprocal axes of the conventional cell.", "The remaining notes are on the crystal's structure and ground state.", "In our tests on five chlorides and bromides, the gap in r²SCAN with a U was up to 1.5 eV too narrow. We have tested no fluoride, whose gap may be several eV too narrow.", "r²SCAN+U can choose the wrong magnetic order, or give one to a crystal that really has none."], "caution": "Some of these results are doubtful; see the notes after them.", "structure": {"cell": {"a": 11.661, "b": 5.317, "c": 5.365, "beta": 113.18}, "sites": [["Ca", "4e", 0, 0.2459, 0.25], ["V", "4c", 0.25, 0.25, 0], ["F", "8f", 0.1093, 0.4477, 0.0289], ["F", "8f", 0.1443, 0.0331, 0.6425]], "relaxed_in": "r²SCAN+U (U = 1 eV on V)", "starting_structure": "a calculated one from the Alexandria database"}, "values": {"conductivity_W_per_m_K": 2.9, "conductivity_by_axis_W_per_m_K": {"a": 2.9, "b": 2.9, "c": 3.0}, "principal_conductivities_W_per_m_K": [2.5, 2.9, 3.1], "isotopically_pure_conductivity_W_per_m_K": 2.9, "conductivity_in_100_nm_grains_W_per_m_K": 2.5, "conductivity_by_axis_within_one_100_nm_grain_W_per_m_K": {"a": 2.6, "b": 2.5, "c": 2.5}, "frequency_below_which_heat_is_carried_in_100_nm_grains_cm-1": {"50%": 86, "90%": 283}, "percent_of_heat_by_the_lowest_three_branches_in_100_nm_grains": 61, "lattice_thermal_diffusivity_mm2_per_s": 1.0, "isochoric_heat_capacity_MJ_per_m3_K": 2.8, "heat_carriers": {"median_free_path_nm": 8.9, "median_speed_km_per_s": 3.1, "median_lifetime_ps": 2.9, "percent_of_heat_capacity_that_carries_half_the_heat": 1.0}, "frequency_below_which_heat_is_carried_cm-1": {"50%": 71, "90%": 260}, "percent_of_heat_by_frequency_cm-1": {"0 to 50": 35, "50 to 100": 30, "100 to 150": 13, "150 to 200": 7, "200 to 250": 5, "250 to 300": 3, "300 to 350": 2, "350 to 400": 2, "over 400": 4}, "percent_of_heat_by_branch": {"1": 20, "2": 28, "3": 19, "4": 2, "5": 3, "6": 3, "7 to 36": 24}, "modes_that_carry_the_most_heat": [{"branch": 3, "at": "q = (0, 1/9, 0)", "equivalent_wavevectors": 2, "frequency_cm-1": 43, "speed_km_per_s": 6.1, "lifetime_ps": 15, "percent_of_heat": 3.3}, {"branch": 3, "at": "q = (0, 0, 1/9)", "equivalent_wavevectors": 2, "frequency_cm-1": 45, "speed_km_per_s": 6.0, "lifetime_ps": 14, "percent_of_heat": 2.8}, {"branch": 2, "at": "q = (1/5, 1/9, 0)", "equivalent_wavevectors": 4, "frequency_cm-1": 35, "speed_km_per_s": 3.8, "lifetime_ps": 14, "percent_of_heat": 1.9}, {"branch": 2, "at": "q = (1/5, 1/9, −1/9)", "equivalent_wavevectors": 4, "frequency_cm-1": 38, "speed_km_per_s": 3.6, "lifetime_ps": 15, "percent_of_heat": 1.8}, {"branch": 1, "at": "q = (0, 0, 1/9)", "equivalent_wavevectors": 2, "frequency_cm-1": 25, "speed_km_per_s": 3.3, "lifetime_ps": 28, "percent_of_heat": 1.7}, {"branch": 2, "at": "q = (0, 1/9, 1/9)", "equivalent_wavevectors": 4, "frequency_cm-1": 36, "speed_km_per_s": 3.5, "lifetime_ps": 15, "percent_of_heat": 1.7}, {"branch": 3, "at": "q = (0, 1/9, 1/9)", "equivalent_wavevectors": 4, "frequency_cm-1": 62, "speed_km_per_s": 5.6, "lifetime_ps": 5.7, "percent_of_heat": 1.7}, {"branch": 3, "at": "q = (1/5, 0, 0)", "equivalent_wavevectors": 2, "frequency_cm-1": 40, "speed_km_per_s": 6.2, "lifetime_ps": 8.2, "percent_of_heat": 1.5}], "heat_capacity_weighted_anharmonic_linewidth_percent_of_frequency": 4.5, "cubic_forces_at_classical_thermal_displacements_percent_of_harmonic": 20, "four_phonon_percent_of_heat_carrying_phonons_scattering": 11, "tunnelling_percent_of_conductivity": 21}, "ground_state": {"method": "r²SCAN+U", "program": "dft", "energy_above_hull_meV_per_atom": 70, "magnetic_order": "ferromagnetic", "kind_of_order_is_decided_in_this_method": false}, "notes_on_the_results": {"notes": ["The direction of the lowest principal value lies 30° from the normal to b and c.", "The conductivity would be 10% higher without four-phonon scattering, and unchanged in the relaxation-time approximation.", "Our own correction for the longest sound waves, which phono3py's mesh samples poorly, gives 10% of the conductivity.", "The grains' walls are taken to scatter every phonon. The conductivity in grains includes 0.61 W/(m K) of tunnelling, which was calculated again with the walls' scattering added to the modes' widths. The values by axis within one grain include tunnelling.", "Tunnelling isn't calculated again for the mean values without four-phonon scattering and with one isotope of each element, but is held at 0.61 W/(m K).", "By the fitted force constants, the lowest optical mode at Γ is 105 cm⁻¹, with 100% of its kinetic energy on F (77% on F1 and 23% on F2); and the lowest mode of the waves that double the cell, at the zone-boundary point q = (1, 0, 0), is 65 cm⁻¹, with 90% of its kinetic energy on F (71% on F1 and 20% on F2). A mode can be low because its atoms are heavy, so these shares needn't show which atom is held most loosely.", "At 300 K its phonons are strongly damped. Heat then also shifts their frequencies, which is left out, and can change the value by a third or more.", "A separate calculation of its harmonic spectrum, by frozen waves, found no imaginary mode at its own wavevectors.", "The remaining notes are on the crystal's structure and ground state.", "The magnetic order is undecided, since the lowest states are too close to rank with confidence.", "The gap depends on the order: in r²SCAN+U and on the same k-points, another state, with opposed spins and no net moment, has a gap that is 0.17 eV wider."]}, "run_times": {"this_property": ["Drawing of randomly displaced supercells: 2 s on 4 vCPUs (AMD EPYC).", "r²SCAN+U single point, 94 runs (spin-polarised): from 7 s (48 atoms, 6 k-points) to 93 s (60 atoms, 4 k-points) on 16 vCPUs, summing to 36 min.", "r²SCAN+U single point, 28 runs (spin-polarised): from 22 s (36 atoms, 4 k-points) to 79 s (36 atoms, 2×2×2 k-mesh) on 4 vCPUs (Intel Xeon), summing to 23 min.", "PBEsol+U single point, 2 runs (12 atoms, spin-polarised): 19 s (60 k-points) and 51 s (245 k-points) on 4 vCPUs (Intel Xeon).", "PBEsol+U relaxation (12 atoms, 60 k-points, spin-polarised, 5 steps): 34 s on 4 vCPUs (Intel Xeon).", "PBEsol+U single point with band energies (12 atoms, 245 k-points, bands at 132 k-points, spin-polarised): 20 s on 16 vCPUs (Intel Xeon).", "PBEsol+U single point with band energies (12 atoms, 245 k-points, bands at 10 k-points, spin-polarised): 50 s on 4 vCPUs (Intel Xeon).", "PBEsol+U DFPT permittivity and Born charges with their ground state (12 atoms, 96 k-points, further k-points of its own for the field's response, spin-polarised): 35 s on 16 vCPUs (Intel Xeon).", "phono3py and FourPhonon, phonon Boltzmann transport with three-phonon scattering and randomly sampled four-phonon processes, after a fit of force constants to given forces (12 atoms, 810 three-phonon q-points): 5.8 min on 16 vCPUs (Intel Xeon).", "Together these used 13 vCPU-hours."]}}